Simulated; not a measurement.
{"material": "amorphous Al₃₅Sn₃₁In₂₀Ga₁₄ oxide", "nominal_atomic_percent": {"Al": 13.18, "Ga": 5.27, "In": 7.53, "O": 62.34, "Sn": 11.68}, "how_its_cells_were_made": "The learned potential PET-MAD-S 1.6 cooled 6 melts of about 100 atoms (starting temperature 3300 to 3600 K) at 73 to 80 K/ps, with its pressure corrected to DFT's, to 45% of their starting temperature, and then to 300 K in a few ps. VASP, in r²SCAN+rVV10 without spin, then relaxed each glass's atoms and volume at 0 K. Springs kept the hot anions from pairing. So fast a quench leaves more disorder than a real glass has, and the composition may really crystallise or unmix.", "cell": "Number 6 of 6. One cell's values scatter about the glass's.", "atoms_in_the_cell": {"Al": 13, "Ga": 6, "In": 7, "O": 61, "Sn": 11}, "structure": {"method": "A learned potential's quench, last relaxed in r²SCAN+rVV10 by our DFT code.", "cubic_cell_side_angstrom": 10.724, "positions_angstrom": {"Al": [[0.05, 0.92, 2.74], [7.38, 1.24, 2.0], [1.02, 10.32, 0.19], [5.51, 3.58, 2.99], [4.72, 0.66, 3.31], [3.94, 9.91, 5.41], [4.69, 2.49, 5.82], [9.87, 3.81, 5.46], [3.65, 8.44, 2.65], [7.63, 2.74, 4.31], [8.52, 1.89, 7.43], [9.27, 9.59, 7.47], [1.76, 4.07, 6.09]], "Ga": [[3.74, 4.03, 8.88], [9.66, 4.2, 2.23], [0.04, 7.87, 9.54], [5.91, 10.23, 8.08], [8.9, 9.34, 1.16], [5.43, 5.24, 0.44]], "In": [[0.38, 8.87, 3.49], [8.84, 4.88, 9.51], [1.66, 5.03, 0.41], [5.54, 9.73, 0.44], [8.21, 9.89, 4.47], [0.65, 0.87, 5.83], [6.26, 4.87, 7.19]], "O": [[7.41, 8.81, 0.27], [5.16, 3.64, 10.15], [2.76, 7.83, 8.0], [5.93, 3.29, 4.78], [8.43, 2.81, 5.93], [9.6, 2.25, 8.83], [0.37, 2.88, 6.45], [2.08, 7.69, 2.97], [0.12, 4.27, 9.8], [9.21, 6.94, 9.41], [6.94, 1.12, 7.74], [4.47, 5.63, 8.14], [5.27, 0.43, 9.63], [9.82, 5.2, 6.53], [4.92, 2.99, 7.53], [0.79, 4.13, 4.44], [7.72, 1.04, 3.84], [3.74, 5.92, 10.71], [5.91, 0.24, 2.07], [1.69, 1.06, 7.77], [8.74, 3.89, 0.66], [9.05, 8.74, 2.84], [0.99, 10.34, 1.94], [3.7, 9.99, 3.52], [3.74, 8.82, 0.93], [6.87, 5.88, 10.18], [4.28, 10.08, 7.22], [7.51, 3.63, 8.39], [2.53, 3.29, 10.16], [5.4, 5.05, 2.2], [7.01, 2.87, 2.51], [7.65, 9.34, 8.26], [7.49, 1.56, 0.1], [9.09, 0.52, 1.63], [4.2, 2.32, 2.79], [1.44, 7.0, 10.29], [7.44, 6.6, 7.39], [9.12, 8.7, 5.99], [4.69, 0.88, 5.09], [10.64, 7.1, 4.53], [10.6, 2.54, 1.96], [2.2, 4.05, 7.78], [5.29, 8.39, 9.35], [1.41, 1.44, 3.84], [5.22, 5.83, 5.61], [7.66, 6.48, 4.39], [9.47, 0.47, 6.85], [2.56, 4.73, 2.48], [4.02, 8.1, 5.3], [3.13, 3.18, 5.3], [2.25, 9.67, 9.82], [2.08, 9.97, 5.81], [10.26, 10.68, 4.22], [0.13, 5.56, 1.96], [10.33, 9.23, 0.01], [0.14, 9.04, 8.09], [8.97, 3.92, 3.89], [0.57, 1.21, 10.39], [2.19, 5.77, 5.6], [5.21, 7.72, 2.72], [6.35, 9.25, 5.1]], "Sn": [[3.63, 6.66, 6.6], [1.3, 5.95, 3.65], [2.23, 9.84, 7.83], [8.97, 6.76, 5.79], [5.92, 7.39, 4.48], [3.33, 7.74, 9.98], [1.01, 2.67, 8.83], [2.39, 3.02, 3.41], [6.23, 2.2, 9.33], [9.5, 2.06, 0.15], [7.24, 7.6, 9.25]]}}, "density": {"method": "The volume that VASP's r²SCAN+rVV10 gave after the learned potential's quench.", "known_error": "It was 4% from the measured density (root mean square) in 45 oxide glasses and dense films.", "g_per_cm3": 5.19}, "thermal_conductivity": {"method": "Calculated by the harmonic theory of Allen and Feldman, in r²SCAN+rVV10 without spin, by our plane-wave PAW DFT code. That relaxed the cell's atoms again at its volume, to 0.003 eV/Å, and found its force constants by perturbation theory, at 500 eV and Γ. They were interpolated to 4×4×4 wavevectors, with the long-ranged forces of the Born charges. A mode's diffusivity sums its couplings to the others by the heat flux, and we gave that sum's delta function a Gaussian's standard deviation of 1.3 meV, which is four spacings of the lower half of the modes. The modes have Bose–Einstein statistics, and the structure is frozen at every temperature. Anharmonicity, the long free paths of sound waves, any electrons' heat and a film's interfaces are left out.", "known_error": "It usually reads low, and it failed its check on films. For about 55 bulk oxide glasses at room temperature, it gave a median 0.8 of the measured value, and 0.65 to 1.1 for eight in ten. About a quarter of those were measured as diffusivities, which we multiplied by our own heat capacities. For 19 oxide and nitride films the median was 0.8 too, but that range was 0.5 to 1.6, and it predicted the changes between one laboratory's films no better than assuming none. In–Zn and In–Ga–Zn oxides read 0.45 to 0.75, and no oxide of Hf or Zr could be checked. Other temperatures are nearly unchecked, and the cold values can be much lower still, as Si₃N₄'s was at 100 K.", "at_300_k_w_per_m_k": 0.781, "along_x_y_and_z_at_300_k_w_per_m_k": [0.802, 0.759, 0.78], "by_temperature_w_per_m_k": {"100 K": 0.391, "150 K": 0.539, "200 K": 0.646, "250 K": 0.724, "300 K": 0.781, "400 K": 0.852, "500 K": 0.892, "600 K": 0.917}}, "dielectric_response": {"method": "Perturbation theory in r²SCAN+rVV10 by our DFT code, on a shifted 2×2×2 mesh, with the ions' part from the harmonic modes at Γ. One soft mode can dominate that part in a cell.", "known_error": "These weren't themselves checked against measurements. In 356 oxide cells both constants were a median 2% above those of a method in VASP, whose static constant erred by about 25% against measured oxides. That one was 1.6 to 1.8 times too high for five of nine films with much La or Zr, and only 0.4 to 0.6 of the four highest measured constants, those of Nb₂O₅, SrTa₂O₆, LaLuO₃ and a bismuth borate.", "electronic_dielectric_constant": 3.54, "static_dielectric_constant": 10.3, "mean_born_charges_e": {"Al": 2.83, "Ga": 2.89, "In": 3.21, "O": -1.95, "Sn": 3.86}}, "run_times": ["r²SCAN+rVV10 relaxation, perturbation theory with a field and Allen–Feldman sums in our DFT code (98 atoms): 619 s on 16 vCPUs (AMD EPYC)."]}